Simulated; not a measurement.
{"formula": "Y2CdSe4", "space_group": "Fd-3m", "property": "phonon spectrum", "method": {"name": "harmonic phonons by finite displacements in r²SCAN+rVV10", "program": "The DFT code for the forces and phonopy 4.13 for the interpolation, with our own scripts for the force constants and sums", "known_error": "In our tests of r²SCAN on insulators without moments, the highest optical frequency at Γ, without any longitudinal shift, was typically 1.3% from the measured one (91 crystals) and the entropy at 298 K 1.2% (62), with nine in ten within about 6 and 4%, but one soft polar mode was 30% too low."}, "notes": ["The force constants are from frozen waves at 3 distinct wavevectors, on a superlattice that is at least 16 Å across.", "The LO–TO splitting is from Born charges and ε∞ found by perturbation theory with r²SCAN.", "The optical frequencies at Γ are without the shift of the longitudinal modes.", "The sums over the modes are given whether or not the crystal survives to each temperature, and leave out anharmonicity and thermal expansion.", "An instability between the calculated wavevectors could be missed, as could a weak one to a uniform strain.", "The Debye temperature is that of a Debye spectrum with the same mean frequency, and can lie far from the usual one, which rests on the sound waves.", "The dispersion's lines are in the reciprocal axes of the conventional cell, and run from Γ up to the wave that doubles the primitive cell. A point with * is interpolated, which is least sure for the lowest branches, and can make a real mode imaginary. At ζ = 0 the longitudinal modes have their shift for that direction."], "caution": "The crystal's structure or ground state is in some doubt; see the notes after the results.", "values": {"has_imaginary_modes": false, "highest_frequency_cm-1": 246, "optical_frequencies_at_gamma_cm-1": [47, 47, 47, 62, 62, 62, 84, 84, 84, 87, 87, 121, 121, 121, 124, 124, 150, 150, 150, 156, 156, 156, 157, 157, 157, 160, 160, 160, 168, 168, 171, 186, 186, 186, 207, 215, 215, 215, 238], "highest_longitudinal_frequency_at_gamma_cm-1": 246, "frequencies_at_zone_boundary_cm-1": {"L": [33, 33, 43, 47, 47, 66, 66, 67, 77, 77, 84, 100, 101, 104, 104, 121, 121, 124, 124, 124, 147, 147, 153, 155, 155, 156, 164, 164, 166, 166, 168, 168, 178, 187, 187, 195, 200, 200, 208, 208, 221, 245], "X": [41, 41, 46, 46, 70, 70, 70, 70, 71, 71, 94, 94, 98, 98, 113, 113, 122, 122, 124, 124, 143, 143, 154, 154, 154, 154, 164, 164, 167, 167, 170, 170, 189, 189, 201, 201, 201, 201, 207, 207, 218, 218]}, "dispersion_cm-1": {"(ζ, 0, 0)": {"ζ = 0": [0, 0, 0, 47, 47, 47, 62, 62, 65, 84, 84, 84, 87, 87, 121, 121, 121, 123, 123, 150, 150, 150, 156, 156, 156, 157, 157, 157, 160, 160, 169, 169, 171, 186, 186, 186, 195, 207, 215, 215, 238, 246], "ζ = 1/2*": [30, 30, 46, 46, 54, 56, 66, 69, 69, 69, 82, 86, 86, 102, 120, 120, 122, 123, 126, 141, 144, 144, 150, 156, 156, 160, 163, 163, 164, 165, 165, 167, 179, 185, 185, 195, 197, 209, 210, 210, 229, 237], "ζ = 1": [41, 41, 46, 46, 70, 70, 70, 70, 71, 71, 94, 94, 98, 98, 113, 113, 122, 122, 124, 124, 143, 143, 154, 154, 154, 154, 164, 164, 167, 167, 170, 170, 189, 189, 201, 201, 201, 201, 207, 207, 218, 218]}, "(ζ, ζ, 0)": {"ζ = 0": [0, 0, 0, 47, 47, 47, 62, 62, 65, 84, 84, 84, 87, 87, 121, 121, 121, 123, 123, 150, 150, 150, 156, 156, 156, 157, 157, 157, 160, 160, 169, 169, 171, 186, 186, 186, 195, 207, 215, 215, 238, 246], "ζ = 1/2*": [30, 43, 46, 51, 53, 65, 67, 68, 69, 70, 81, 89, 98, 107, 116, 119, 122, 123, 125, 131, 134, 148, 156, 158, 159, 159, 162, 163, 163, 165, 166, 170, 183, 184, 187, 197, 200, 203, 206, 210, 223, 238], "ζ = 1": [41, 41, 46, 46, 70, 70, 70, 70, 71, 71, 94, 94, 98, 98, 113, 113, 122, 122, 124, 124, 143, 143, 154, 154, 154, 154, 164, 164, 167, 167, 170, 170, 189, 189, 201, 201, 201, 201, 207, 207, 218, 218]}, "(ζ, ζ, ζ)": {"ζ = 0": [0, 0, 0, 47, 47, 47, 62, 62, 65, 84, 84, 84, 87, 87, 121, 121, 121, 123, 123, 150, 150, 150, 156, 156, 156, 157, 157, 157, 160, 160, 169, 169, 171, 186, 186, 186, 195, 207, 215, 215, 238, 246], "ζ = 1/4*": [21, 21, 45, 50, 50, 53, 66, 66, 70, 74, 74, 81, 98, 98, 121, 121, 123, 124, 124, 135, 148, 148, 155, 156, 156, 157, 161, 161, 162, 162, 168, 168, 173, 185, 185, 190, 200, 209, 209, 210, 231, 245], "ζ = 1/2": [33, 33, 43, 47, 47, 66, 66, 67, 77, 77, 84, 100, 101, 104, 104, 121, 121, 124, 124, 124, 147, 147, 153, 155, 155, 156, 164, 164, 166, 166, 168, 168, 178, 187, 187, 195, 200, 200, 208, 208, 221, 245]}}, "density_of_states": {"bin_width_cm-1": 20, "percent_of_modes": [0, 3, 9, 13, 6, 7, 12, 13, 16, 9, 10, 3, 1]}, "mean_frequency_cm-1": 133, "mean_frequency_by_element_cm-1": {"Y": 143, "Cd": 97, "Se": 138}, "debye_temperature_of_the_mean_frequency_K": 256, "widest_gap_cm-1": 0, "zero_point_energy_meV_per_atom": 24.8, "vibrational_free_energy_meV_per_atom": {"50 K": 24, "100 K": 18, "200 K": -6, "298 K": -41, "600 K": -194, "1000 K": -456}, "vibrational_entropy_J_per_K_mol_atoms": {"50 K": 5.6, "100 K": 15.4, "200 K": 29.9, "298 K": 39.3, "600 K": 56.3, "1000 K": 69.0}, "isochoric_heat_capacity_J_per_K_mol_atoms": {"50 K": 9.7, "100 K": 18.2, "200 K": 22.9, "298 K": 24.0, "600 K": 24.7, "1000 K": 24.9}, "isochoric_specific_heat_at_298_K_J_per_g_K": 0.277, "mean_on_site_force_constant_N_per_m": {"Y": 125, "Cd": 77, "Se": 101}, "rms_displacement_along_one_axis_at_298_K_Å": {"Y": 0.109, "Cd": 0.118, "Se": 0.108}, "rms_displacement_along_one_axis_at_0_K_Å": {"Y": 0.043, "Cd": 0.044, "Se": 0.044}}, "structure": {"origin_choice": 2, "cell": {"a": 11.681}, "sites": [["Y", "16c", 0, 0, 0], ["Cd", "8b", 0.375, 0.375, 0.375], ["Se", "32e", 0.2439, 0.2439, 0.2439]], "relaxed_in": "r²SCAN+rVV10", "starting_structure": "a calculated one from the Materials Project"}, "ground_state": {"method": "r²SCAN+rVV10", "program": "dft", "energy_above_hull_meV_per_atom": 3, "magnetic_order": "none"}, "notes_on_the_results": {"notes": ["The zone's boundary is listed only where a wave doubles the cell. The softest mode there has 53% of its kinetic energy on Se, 33% on Y and 13% on Cd, and moves the atoms mostly across the wavevector.", "The spectrum has no gap wider than 6 cm⁻¹.", "The remaining notes are on the crystal's structure and ground state.", "At its size, the gap in r²SCAN+rVV10 is typically 20 to 40% too narrow, by our tests, and can be under half the real one."]}, "run_times": {"this_property": ["r²SCAN+rVV10 single point (14 atoms, 4×4×4 k-mesh): 14 s on 4 vCPUs (AMD EPYC).", "r²SCAN+rVV10 single point, 14 runs: from 14 s (14 atoms, 4×4×4 k-mesh) to 37 s (28 atoms, 32 k-points) on 16 vCPUs (AMD EPYC), summing to 6.4 min.", "r²SCAN DFPT permittivity and Born charges with their ground state (14 atoms, 4×4×4 k-mesh, further k-points of its own for the field's response): 26 s on 16 vCPUs (AMD EPYC).", "phonopy, phonon spectrum and thermal properties from given force constants (14 atoms): 3 s on 4 vCPUs (AMD EPYC).", "phonopy, phonon density of states from given force constants (14 atoms): 2 s on 4 vCPUs (AMD EPYC).", "phonopy, phonon dispersion from given force constants (14 atoms): 2 s on 4 vCPUs (AMD EPYC).", "Together these used 1.8 vCPU-hours."]}}